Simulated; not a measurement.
{"material": "amorphous SiO₂/largely crystalline HfO₂ with an oxide layer of 50% In and 50% Mo", "family": "dipole layers between amorphous silica and largely crystalline hafnia", "design": {"dopant": "Mo", "codopant": "In", "share": 50}, "added_cations_1e14_per_cm2": {"In": 3.63, "Mo": 3.63}, "method": "Learned potentials made this structure. NEP89 quenched the two films, and PET-MAD relaxed them, and then, with every mass set to 25 u, melted the middle of the stack at 5000 K, held it at 3200 K for 4.5 ps, cooled it to 1400 K in 9 ps and then to 100 K, and relaxed it. r²SCAN at 500 eV (PAW, Γ point, dipole correction) then relaxed it for up to 12 steps, towards 0.12 eV/Å. Atoms tagged 0 stayed where the potentials put them, and those tagged 2 moved as one body. The undoped stacks' and crystalline oxides' values were calculated beforehand in the DFT code, with the same PAW files. A threshold shift is the vacuum step of a blank, which is the same stack with a layer of HfO₂, less this stack's.", "check_against_measurements": "This method missed its check: for six elements, differences between mean shifts were 0.32 V off, where 0.25 was allowed and predicting no change gives 0.44. That supports a large change's direction, and not its size. The other quantities are unchecked. No measured shift was compared for In. No measured shift was compared for Mo.", "limits": "There is no silicon channel, gate metal or fixed charge, and the layer was put at the interface by hand. The potentials have no explicit long-range electrostatics. PET-MAD's energies favour large dipoles more than r²SCAN's do, so it probably exaggerates differences between layers. The slab's free faces can set its gap. The melt's height is fixed by an assumed volume for each oxide, which the added thickness mostly repeats.", "note": "This is one small glass. Its step scatters from glass to glass by 0.6 to 1.2 V, depending on the layer, so only the mean of many is a prediction. A state's shares are as the DFT code divides it among the atoms, and another division would give other shares.", "zero_of_the_shifts": "The blank only adds HfO₂ to HfO₂, which should shift nothing, yet its vacuum step lies 0.26 ± 0.05 V from that of the stack with no layer, for an unknown cause. So the zero of these shifts is unsure by about that much, and those from the blank were mostly more negative than the measured ones. This layer's mean shift is negative from the blank and positive from the stack with no layer, so the calculation doesn't show which way it moves a threshold.", "threshold_shift_of_all_cells_V": {"mean": -0.236, "standard_error": 0.079, "cells": 126, "mean_from_the_stack_with_no_layer": 0.022}, "r2SCAN": {"vacuum_step_hafnia_less_silica_eV": 0.673, "slab_gap_eV": 2.199, "highest_filled_state_shares": {"O": 0.95, "Si": 0.0, "Hf": 0.04, "Mo": 0.0, "In": 0.0}, "lowest_empty_state_shares": {"O": 0.39, "Si": 0.01, "Hf": 0.01, "Mo": 0.57, "In": 0.01}, "threshold_shift_V": -1.407, "largest_force_left_eV_per_angstrom": 0.095, "dopants": {"In": {"effective_coordination_number": 5.07, "oxygen_bond_angstrom": 2.127, "share_of_its_oxygens_on_Si": 0.27, "share_of_its_oxygens_on_Hf": 0.59}, "Mo": {"effective_coordination_number": 4.16, "oxygen_bond_angstrom": 1.8, "share_of_its_oxygens_on_Si": 0.11, "share_of_its_oxygens_on_Hf": 0.61}}, "Si_O_Si_bridges": 44, "oxygens_on_one_Si": 8, "O_O_bonds": 0}, "structure_from_the_learned_potentials": {"cell_angstrom": [10.5, 10.5, 30.0], "elements": "O O Si O O O O O O O Si O O O Si Si O O Si Si O O Si Si O O Si O Si Si O Si Si Si Si Si O Si Si O Si O Si O O O O O Si O O O O O O Si O O O O O O O Si O O Si O O O O O O Hf Hf Hf O O O Hf O O O O O Hf O O O Hf Hf Hf O O O Hf O O O O O Hf O O O O O O O Hf O O O O Hf O Hf O O Hf Hf O O O Hf O O O O O Hf O Hf Hf Hf Hf O Hf O O O Hf O Hf O O O O O O O O Mo O O In O Mo In In O In O Mo O O O O Mo O", "tags": "10100010110100101111011010000011100011111111101011110000100000100001011122112221211122111112122221211212212122121111121221112222222111121112222111111111111111111111111111", "positions_angstrom": [[8.409, 8.881, 10.019], [10.096, 2.97, 6.14], [1.085, 9.65, 11.216], [10.276, 7.886, 8.263], [8.275, 9.634, 7.62], [0.673, 5.413, 7.381], [8.626, 5.324, 10.175], [6.567, 9.819, 5.475], [1.23, 6.379, 9.836], [1.452, 0.567, 11.824], [7.968, 6.648, 6.489], [6.12, 6.162, 12.878], [10.433, 0.871, 7.684], [6.603, 4.826, 8.481], [6.329, 7.408, 11.943], [10.237, 1.318, 6.13], [4.79, 3.534, 13.546], [9.769, 1.602, 13.312], [8.475, 1.902, 12.366], [1.872, 5.201, 10.828], [8.426, 7.992, 5.633], [3.517, 2.047, 11.245], [6.095, 2.954, 14.319], [3.906, 7.888, 8.039], [3.478, 6.315, 11.156], [9.047, 0.356, 5.505], [1.273, 0.52, 8.515], [5.052, 3.951, 6.659], [8.095, 9.594, 6.007], [8.754, 8.41, 8.571], [7.301, 2.621, 13.198], [3.644, 7.927, 11.035], [3.141, 2.641, 9.795], [2.573, 0.771, 5.975], [4.541, 2.48, 7.11], [5.128, 10.182, 6.14], [2.267, 8.602, 11.527], [0.442, 2.388, 14.101], [8.589, 9.375, 11.568], [7.609, 8.329, 12.316], [7.329, 5.878, 9.469], [4.965, 8.338, 11.936], [2.744, 1.307, 12.477], [0.472, 4.233, 10.818], [2.859, 4.214, 9.961], [2.347, 10.496, 7.411], [4.566, 8.914, 15.637], [4.578, 6.407, 7.89], [9.566, 3.934, 10.166], [1.962, 2.319, 13.49], [6.493, 6.878, 10.352], [8.813, 2.782, 11.016], [7.896, 7.128, 8.058], [5.435, 1.147, 6.822], [3.135, 2.264, 6.314], [9.962, 4.317, 7.102], [6.506, 3.955, 15.541], [4.354, 2.448, 8.716], [2.32, 7.533, 7.8], [6.473, 6.124, 6.132], [8.878, 5.3, 6.379], [1.109, 0.936, 5.294], [4.033, 8.444, 9.539], [0.96, 6.769, 8.275], [9.624, 3.639, 8.549], [4.681, 8.892, 7.025], [5.628, 5.337, 7.282], [1.836, 1.866, 9.201], [3.78, 10.468, 5.216], [10.167, 9.166, 11.85], [0.638, 1.99, 15.653], [0.937, 9.884, 9.607], [5.757, 5.68, 22.774], [7.012, 2.178, 24.355], [8.434, 0.724, 19.177], [2.032, 2.604, 16.975], [8.48, 5.682, 22.96], [5.758, 2.178, 22.773], [5.72, 0.429, 24.73], [3.292, 7.38, 19.581], [5.718, 7.435, 24.729], [4.578, 0.504, 21.177], [4.476, 3.93, 21.154], [7.149, 5.266, 18.121], [0.465, 3.93, 24.721], [9.597, 7.43, 23.248], [7.161, 9.469, 14.717], [7.063, 7.162, 20.379], [9.429, 5.418, 19.34], [0.967, 9.665, 17.364], [5.435, 4.852, 16.92], [7.014, 9.177, 24.355], [4.507, 7.193, 21.165], [3.233, 2.181, 22.969], [5.761, 9.175, 22.772], [9.595, 3.93, 23.247], [0.466, 0.43, 24.722], [1.91, 8.604, 15.834], [8.482, 9.179, 22.961], [9.737, 7.506, 21.015], [2.47, 0.687, 17.408], [4.344, 7.433, 23.259], [10.409, 0.316, 18.636], [8.162, 7.428, 24.778], [2.907, 3.93, 24.781], [1.766, 7.63, 20.912], [5.719, 3.932, 24.73], [0.132, 3.944, 21.212], [8.16, 3.93, 24.774], [1.757, 9.179, 24.355], [9.331, 2.563, 19.605], [0.465, 7.43, 24.722], [2.165, 9.124, 18.945], [8.076, 9.253, 19.476], [5.897, 5.601, 20.672], [1.572, 2.841, 18.905], [0.508, 2.049, 20.59], [0.508, 5.674, 22.765], [4.742, 5.615, 18.976], [1.758, 5.678, 24.354], [7.014, 5.68, 24.355], [10.41, 8.204, 18.582], [4.653, 9.093, 19.312], [7.057, 3.974, 20.626], [9.596, 0.431, 23.249], [3.23, 9.183, 22.969], [2.906, 0.431, 24.784], [3.231, 5.682, 22.968], [0.505, 2.178, 22.767], [8.162, 0.429, 24.776], [4.346, 0.431, 23.26], [1.872, 0.471, 20.652], [8.593, 7.344, 19.05], [0.547, 9.206, 20.454], [3.49, 0.262, 19.457], [4.347, 3.933, 23.258], [9.851, 9.55, 15.944], [5.857, 2.27, 20.629], [2.846, 6.551, 14.313], [0.507, 9.175, 22.767], [8.478, 2.179, 22.961], [1.759, 2.18, 24.353], [2.905, 7.43, 24.782], [0.501, 5.834, 20.668], [1.988, 5.069, 12.519], [3.756, 3.69, 17.139], [3.177, 7.099, 17.493], [7.092, 0.714, 20.675], [7.687, 0.189, 17.245], [9.187, 3.669, 17.138], [7.122, 2.445, 18.59], [9.795, 0.398, 21.094], [3.418, 7.584, 15.829], [7.873, 7.825, 17.093], [10.465, 3.956, 13.908], [5.238, 10.347, 14.31], [2.131, 5.583, 19.567], [8.116, 9.349, 16.198], [3.37, 3.957, 19.34], [4.226, 5.396, 13.063], [4.416, 2.067, 19.191], [6.257, 9.192, 20.685], [3.674, 0.22, 13.154], [1.139, 5.341, 14.305], [0.072, 6.604, 14.587], [1.633, 4.574, 15.817], [8.078, 0.391, 11.818], [5.766, 1.576, 15.078], [8.331, 3.879, 18.567], [4.879, 6.255, 15.757]]}, "structure_after_r2SCAN": {"cell_angstrom": [10.5, 10.5, 30.0], "elements": "O O Si O O O O O O O Si O O O Si Si O O Si Si O O Si Si O O Si O Si Si O Si Si Si Si Si O Si Si O Si O Si O O O O O Si O O O O O O Si O O O O O O O Si O O Si O O O O O O Hf Hf Hf O O O Hf O O O O O Hf O O O Hf Hf Hf O O O Hf O O O O O Hf O O O O O O O Hf O O O O Hf O Hf O O Hf Hf O O O Hf O O O O O Hf O Hf Hf Hf Hf O Hf O O O Hf O Hf O O O O O O O O Mo O O In O Mo In In O In O Mo O O O O Mo O", "tags": "10100010110100101111011010000011100011111111101011110000100000100001011122112221211122111112122221211212212122121111121221112222222111121112222111111111111111111111111111", "positions_angstrom": [[8.436, 8.893, 10.011], [10.096, 2.97, 6.14], [1.102, 9.655, 11.23], [10.276, 7.886, 8.263], [8.275, 9.634, 7.62], [0.673, 5.413, 7.381], [8.631, 5.337, 10.163], [6.567, 9.819, 5.475], [1.22, 6.411, 9.832], [1.45, 0.573, 11.843], [7.968, 6.648, 6.489], [6.207, 6.085, 12.717], [10.433, 0.871, 7.684], [6.603, 4.826, 8.481], [6.36, 7.396, 11.881], [10.237, 1.318, 6.13], [4.786, 3.587, 13.424], [9.765, 1.669, 13.305], [8.482, 1.902, 12.332], [1.918, 5.244, 10.795], [8.426, 7.992, 5.633], [3.495, 2.068, 11.202], [6.088, 3.052, 14.235], [3.906, 7.888, 8.039], [3.47, 6.313, 11.121], [9.047, 0.356, 5.505], [1.273, 0.52, 8.515], [5.052, 3.951, 6.659], [8.095, 9.594, 6.007], [8.754, 8.41, 8.571], [7.243, 2.544, 13.124], [3.653, 7.917, 11.023], [3.124, 2.667, 9.765], [2.573, 0.771, 5.975], [4.541, 2.48, 7.11], [5.128, 10.182, 6.14], [2.296, 8.622, 11.52], [0.434, 2.504, 14.053], [8.619, 9.368, 11.562], [7.627, 8.318, 12.281], [7.333, 5.882, 9.459], [4.979, 8.301, 11.923], [2.735, 1.362, 12.455], [0.503, 4.253, 10.769], [2.855, 4.242, 9.888], [2.347, 10.496, 7.411], [4.833, 8.975, 15.345], [4.578, 6.407, 7.89], [9.585, 3.952, 10.162], [1.944, 2.414, 13.415], [6.506, 6.941, 10.267], [8.829, 2.802, 11.002], [7.896, 7.128, 8.058], [5.435, 1.147, 6.822], [3.135, 2.264, 6.314], [9.962, 4.317, 7.102], [6.593, 4.15, 15.315], [4.354, 2.448, 8.716], [2.32, 7.533, 7.8], [6.473, 6.124, 6.132], [8.878, 5.3, 6.379], [1.109, 0.936, 5.294], [4.035, 8.459, 9.53], [0.96, 6.769, 8.275], [9.624, 3.639, 8.549], [4.681, 8.892, 7.025], [5.628, 5.337, 7.282], [1.825, 1.886, 9.166], [3.78, 10.468, 5.216], [10.192, 9.138, 11.851], [0.696, 2.146, 15.604], [0.948, 9.898, 9.618], [5.969, 6.094, 22.456], [7.224, 2.592, 24.037], [8.643, 1.137, 18.87], [2.216, 2.929, 16.733], [8.692, 6.096, 22.642], [5.97, 2.592, 22.455], [5.932, 0.843, 24.412], [3.482, 7.78, 19.276], [5.93, 7.849, 24.411], [4.793, 0.895, 20.853], [4.691, 4.344, 20.835], [7.332, 5.65, 17.745], [0.677, 4.344, 24.404], [9.808, 7.844, 22.93], [7.386, 9.891, 14.397], [7.27, 7.559, 20.026], [9.63, 5.823, 18.998], [1.154, 10.099, 17.067], [5.574, 5.19, 16.63], [7.226, 9.591, 24.037], [4.719, 7.608, 20.835], [3.444, 2.595, 22.651], [5.972, 9.589, 22.454], [9.806, 4.344, 22.929], [0.678, 0.844, 24.404], [2.118, 9.048, 15.498], [8.694, 9.593, 22.643], [9.945, 7.912, 20.682], [2.726, 1.042, 17.133], [4.556, 7.847, 22.942], [10.626, 0.719, 18.339], [8.373, 7.842, 24.46], [3.118, 4.344, 24.464], [1.974, 8.032, 20.595], [5.93, 4.346, 24.412], [0.295, 4.35, 20.893], [8.371, 4.344, 24.456], [1.969, 9.593, 24.037], [9.554, 2.966, 19.264], [0.676, 7.844, 24.404], [2.37, 9.508, 18.619], [8.31, 9.66, 19.172], [6.105, 6.01, 20.362], [1.793, 3.204, 18.64], [0.697, 2.45, 20.298], [0.72, 6.088, 22.448], [4.939, 6.006, 18.645], [1.97, 6.092, 24.036], [7.225, 6.094, 24.037], [10.617, 8.61, 18.229], [4.863, 9.482, 18.97], [7.267, 4.392, 20.279], [9.807, 0.845, 22.931], [3.442, 9.597, 22.651], [3.118, 0.845, 24.466], [3.442, 6.096, 22.65], [0.717, 2.592, 22.449], [8.373, 0.843, 24.459], [4.558, 0.845, 22.942], [2.072, 0.862, 20.332], [8.816, 7.757, 18.717], [0.756, 9.608, 20.151], [3.696, 0.651, 19.146], [4.558, 4.347, 22.94], [10.078, 9.893, 15.603], [6.07, 2.672, 20.319], [2.741, 6.821, 14.097], [0.719, 9.589, 22.449], [8.69, 2.593, 22.643], [1.971, 2.594, 24.036], [3.116, 7.844, 24.464], [0.687, 6.226, 20.35], [1.952, 5.133, 12.471], [3.928, 4.036, 16.852], [3.297, 7.366, 17.164], [7.299, 1.117, 20.358], [7.941, 0.584, 16.929], [9.362, 4.065, 16.819], [7.316, 2.839, 18.275], [9.995, 0.805, 20.772], [3.46, 7.872, 15.512], [8.053, 8.237, 16.779], [10.433, 4.06, 13.84], [5.379, 10.561, 14.17], [2.333, 5.965, 19.286], [8.349, 9.744, 15.881], [3.57, 4.346, 19.046], [4.298, 5.532, 13.233], [4.623, 2.468, 18.894], [6.458, 9.588, 20.366], [3.703, 0.31, 13.133], [1.074, 5.5, 14.148], [-0.013, 6.758, 14.383], [1.678, 4.802, 15.66], [8.141, 0.396, 11.754], [5.689, 1.763, 15.111], [8.504, 4.287, 18.246], [4.856, 6.349, 15.268]]}, "run_times": ["melt and quench of 2 cells with the learned potential PET-MAD, 64 runs (170 atoms): 1,964 to 9,350 s each on 4 vCPUs (AMD EPYC, Intel Xeon).", "r²SCAN relaxation, 128 runs (170 atoms): 116 to 1,309 s each on 16 vCPUs (AMD EPYC, Intel Xeon).", "HSE06 single point, 4 runs (170 atoms): 805 to 995 s each on 16 vCPUs (Intel Xeon)."]}